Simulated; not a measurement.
{"property": "hyperfine couplings of a paramagnetic defect, as ESR and ENDOR would see them", "host": "bulk hexagonal BN", "formula": "BN", "defect": "C on a site of B", "symbol": "C_B", "charge": 0, "spin_S": "1/2", "method": "Every coupling is calculated by DFT, and not measured, in the plane-wave PAW program VASP 6.6.1 (a patched build), with the tensors as in Szász, Hornos, Marsman and Gali (Phys. Rev. B 88, 075202). Each is under its method's name: the screened hybrid HSE06; DD-PBE0, an unscreened hybrid with a share of 1/ε∞ = 0.262 of exact exchange (with ε∞ from r²SCAN in our DFT code); the meta-GGA r²SCAN; or the GGA PBEsol. With less exact exchange a trapped carrier tends to spread further. The cell has 168 sites, on the measured lattice (Wyckoff, Crystal Structures, volume 1, 1963), with the Γ point alone, a cutoff of 400 eV and the PAW files B, C and N. The starting structure and the spin came from an earlier search over sites, shapes and spins, in r²SCAN and HSE06 in our DFT code. HSE06 relaxed it at that spin, aiming at forces under 0.05 eV/Å. Each method was then made self-consistent at that one structure and spin, from HSE06's orbitals. The contact term includes VASP's perturbative term for the core's polarisation at B, C and N, which VASP finds with a GGA's potential in every method. The calculation is scalar-relativistic, with no spin–orbit coupling, and so has no g shift and no orbital term. It has no vibrations either. Nuclear spins, moments and abundances are from EasySpin's table, after Stone (IAEA INDC(NDS)-0658 and 0650).", "lab_check": "For nuclei other than transition-metal guests' own, the method passed its check against 73 measured couplings of 45 centres: HSE06's median error in a coupling's size was 7%, with 65 within 30%. DD-PBE0's was 7%, r²SCAN's 10% and PBEsol's 19%. HSE06's median error in 16 measured quadrupole couplings' sizes was 8%, and 58 of 71 centres had the point group of their source's model. Signs weren't checked, and many of the measured values were read from abstracts or from others' tables. Another 8 measured centres have no finished calculation.", "known_error": "In tests in HSE06 on a few centres, the largest coupling of the atom with the most spin changed by up to 7% in a cell twice as large (5 centres, in SiC, AlN, Si₃N₄ and HfO₂), by up to 3% with a higher cutoff and finer grids (9 centres), and by under 1% when relaxed further (10). In the first two of those tests, weaker couplings changed by up to 11% and 6%. All of those were at the Γ point. For five more centres in smaller cells of InGaZnO₄, In₂O₃ and ZnO, three of them at a mean-value point, the higher cutoff and finer grids changed none by over 4%. In narrower gaps the spin reaches further, and the errors are larger: for Se⁺ in Si, in PBEsol, 512 sites on a mesh changed the nearest Si's coupling by about 20%, and a weaker one by over a factor of two. Each PAW file was tested on a few small radicals or free ions, against all-electron X2C in PySCF in the same functional, with the coupling's operator by our own code. Each isotope below has VASP's error in a for the worst test with s-like spin, and for the worst with pure p or d spin, whose a comes from polarisation alone, where there was such a test. Those errors are percentages of the all-electron HSE06 value, and a positive one lies on the side away from zero. With p or d spin, much of r²SCAN's and PBEsol's difference from HSE06 in a is this error in the core's treatment, so b and the atoms' spins compare the functionals more fairly. The field gradients weren't tested in that way. Quadrupole couplings of B, Zn, Ga, Ge and In may be somewhat off. Searching 61 defects again, with three times the random moves, found a lower state at 7 of their 183 stable charges (4%).", "definitions": "Couplings are for H = S·A·I, with the state's whole spin S, and include the sign of the isotope's magnetic moment. The isotropic part a is the contact term. The axial part b is half of the dipolar principal value of largest size, so an axial tensor has a + 2b along its axis and a − b across it. At g = 2, 28.0 MHz splits a line by 1 mT. Vzz is the electric field gradient's principal value of largest size, and η is |Vxx − Vyy|/|Vzz|. In the methods other than HSE06, b and Vzz are from the principal values whose axes lie nearest to HSE06's. An atom's spin is the net spin, in electrons, of all the space that is nearer to it than to any other atom, so a vacancy's is shared among its neighbours. The parts by angular momentum are those within its PAW sphere, which misses much of a diffuse orbital and can take in some of a neighbour's. Places are in Å from the defect's middle. They and the axes are in the Cartesian frame of the primitive cell below. A small v is a vacancy.", "structure_in_HSE06": {"in_words": "One C lies on a 3-fold site of B, with 3 N at 1.41 Å.", "atoms_as_element_x_y_z_spin": ["C 0.00 0.00 0.00 0.56", "N 0.00 1.40 -0.10 0.03", "N 1.22 -0.70 -0.10 0.03", "N -1.22 -0.70 -0.10 0.03"]}, "spin_on_all_atoms_by_element": {"HSE06": {"B": 0.28, "C": 0.56, "N": 0.16}, "DD-PBE0": {"B": 0.28, "C": 0.57, "N": 0.16}, "r²SCAN": {"B": 0.3, "C": 0.57, "N": 0.13}, "PBEsol": {"B": 0.35, "C": 0.47, "N": 0.18}}, "isotopes": {"¹³C": {"I": "1/2", "γ/2π_MHz/T": 10.708, "natural_abundance_percent": 1.07, "tests_on_radicals": {"with s-like spin": {"all_electron_a_in_HSE06_MHz": 288, "VASP's_error_percent": {"HSE06": 1, "r²SCAN": 9, "PBEsol": 5}}, "with pure p spin": {"all_electron_a_in_HSE06_MHz": 83.2, "VASP's_error_percent": {"HSE06": 5, "r²SCAN": 40, "PBEsol": 19}}, "VASP's_error_in_b_in_HSE06_percent": 3}}, "¹⁴N": {"I": "1", "γ/2π_MHz/T": 3.078, "Q_barn": 0.02044, "natural_abundance_percent": 99.632, "tests_on_radicals": {"with s-like spin": {"all_electron_a_in_HSE06_MHz": 127, "VASP's_error_percent": {"HSE06": 2, "r²SCAN": 13, "PBEsol": 5}}, "with pure p spin": {"all_electron_a_in_HSE06_MHz": 26.2, "VASP's_error_percent": {"HSE06": 6, "r²SCAN": 67, "PBEsol": 22}}, "VASP's_error_in_b_in_HSE06_percent": 3}}, "¹¹B": {"I": "3/2", "γ/2π_MHz/T": 13.663, "Q_barn": 0.04059, "natural_abundance_percent": 80.1, "tests_on_radicals": {"with s-like spin": {"all_electron_a_in_HSE06_MHz": 375, "VASP's_error_percent": {"HSE06": 1, "r²SCAN": 2, "PBEsol": 4}}, "with pure p spin": {"all_electron_a_in_HSE06_MHz": -22.0, "VASP's_error_percent": {"HSE06": 99, "r²SCAN": -81, "PBEsol": 5}}, "VASP's_error_in_b_in_HSE06_percent": 2}}}, "about_the_shells": "No symmetry was imposed on the runs. The approximate point group has those of the crystal's operations that keep the nearby atoms within 0.07 Å (0.2 Å in a flexible network, if its bonds match), and the main spins and their couplings within 15%, in HSE06 or on a mesh if one was run. Spins and tensors are averaged over it, since the supercell and its k-point often have less symmetry than the defect. Where they split like nuclei by more than that, the group found is too low. A shell is the nuclei of one element that lie about as far from the defect's middle and whose principal values match within about 5% of the largest, by symmetry or by chance. Its values are their mean, and its place, neighbours and axis are those of one of them. Only the defect's own atoms, those with the most spin and the most strongly coupled are given, and none that lies nearly as close to the defect's image in the next cell. The values are for one frozen structure, whose spin can be gathered on fewer atoms than ESR finds. A real centre that hops or tunnels between like distortions shows their average, and one on another of the host's sites may differ.", "approximate_point_group": "C3v", "shells": [{"nucleus": "¹³C", "count": 1, "role": "the defect's own and the one with the most spin in HSE06", "place_Å": "0.00 0.00 0.00", "neighbours": "3 N at 1.41 Å", "spin_on_each_atom": {"HSE06": 0.562, "DD-PBE0": 0.567, "r²SCAN": 0.566, "PBEsol": 0.468}, "spin_in_its_sphere_in_HSE06": {"s": 0.028, "p": 0.354}, "isotropic_a_MHz": {"HSE06": 115, "DD-PBE0": 116, "r²SCAN": 158, "PBEsol": 71.7}, "core's_part_of_a_in_HSE06_MHz": -83.6, "axial_b_MHz": {"HSE06": 68.8, "DD-PBE0": 69.4, "r²SCAN": 72.1, "PBEsol": 57.3}, "principal_values_in_HSE06_MHz": [252, 46.1, 46.1], "axis_of_b_in_HSE06": "0.00 0.00 1.00"}, {"nucleus": "¹⁴N", "count": 3, "place_Å": "1.22 -0.70 -0.10", "from_the_nearest_atom_with_the_most_spin_Å": 1.41, "neighbours": "1 C at 1.41 Å and 2 B at 1.45 Å", "spin_on_each_atom": {"HSE06": 0.031, "DD-PBE0": 0.031, "r²SCAN": 0.025, "PBEsol": 0.036}, "spin_in_its_sphere_in_HSE06": {"s": -0.002}, "isotropic_a_MHz": {"HSE06": -4.99, "DD-PBE0": -5.1, "r²SCAN": -3.07, "PBEsol": -3.97}, "core's_part_of_a_in_HSE06_MHz": -0.36, "axial_b_MHz": {"HSE06": 1.64, "DD-PBE0": 1.65, "r²SCAN": 1.54, "PBEsol": 1.52}, "principal_values_in_HSE06_MHz": [-6.69, -6.58, -1.72], "axis_of_b_in_HSE06": "-0.13 0.08 0.99", "quadrupole_coupling_eQVzz/h_MHz": {"HSE06": 2.32, "DD-PBE0": 2.33, "r²SCAN": 2.36, "PBEsol": 2.15}, "η_in_HSE06": 0.28}, {"nucleus": "¹¹B", "count": 6, "place_Å": "2.49 0.00 -0.11", "from_the_nearest_atom_with_the_most_spin_Å": 2.49, "neighbours": "3 N at 1.44 to 1.45 Å", "spin_on_each_atom": {"HSE06": 0.032, "DD-PBE0": 0.032, "r²SCAN": 0.034, "PBEsol": 0.035}, "spin_in_its_sphere_in_HSE06": {"s": 0.001, "p": 0.016}, "isotropic_a_MHz": {"HSE06": 1.57, "DD-PBE0": 1.66, "r²SCAN": 3.63, "PBEsol": 1.23}, "core's_part_of_a_in_HSE06_MHz": -3.16, "axial_b_MHz": {"HSE06": 1.72, "DD-PBE0": 1.7, "r²SCAN": 1.82, "PBEsol": 2.05}, "principal_values_in_HSE06_MHz": [5.01, -1.26, 0.96], "axis_of_b_in_HSE06": "-0.02 0.03 1.00", "quadrupole_coupling_eQVzz/h_MHz": {"HSE06": 3.46, "DD-PBE0": 3.49, "r²SCAN": 3.48, "PBEsol": 3.16}, "η_in_HSE06": 0.1}, {"nucleus": "¹⁴N", "count": 3, "place_Å": "2.50 1.44 -0.10", "from_the_nearest_atom_with_the_most_spin_Å": 2.89, "neighbours": "3 B at 1.44 to 1.45 Å", "spin_on_each_atom": {"HSE06": 0.012, "DD-PBE0": 0.012, "r²SCAN": 0.011, "PBEsol": 0.013}, "spin_in_its_sphere_in_HSE06": {"p": 0.008}, "isotropic_a_MHz": {"HSE06": 0.07, "DD-PBE0": 0.08, "r²SCAN": 0.41, "PBEsol": -0.33}, "core's_part_of_a_in_HSE06_MHz": -0.67, "axial_b_MHz": {"HSE06": 0.68, "DD-PBE0": 0.67, "r²SCAN": 0.62, "PBEsol": 0.73}, "principal_values_in_HSE06_MHz": [1.42, -0.78, -0.44], "axis_of_b_in_HSE06": "0.01 0.00 1.00", "quadrupole_coupling_eQVzz/h_MHz": {"HSE06": -0.17, "DD-PBE0": -0.19, "r²SCAN": -0.1, "PBEsol": 0.07}, "η_in_HSE06": 0.72}, {"nucleus": "¹¹B", "count": 3, "place_Å": "-3.75 -2.17 -0.12", "from_the_nearest_atom_with_the_most_spin_Å": 4.33, "neighbours": "3 N at 1.44 to 1.45 Å", "spin_on_each_atom": {"HSE06": 0.007, "DD-PBE0": 0.007, "r²SCAN": 0.007, "PBEsol": 0.009}, "spin_in_its_sphere_in_HSE06": {"p": 0.004}, "isotropic_a_MHz": {"HSE06": 0.7, "DD-PBE0": 0.72, "r²SCAN": 1.21, "PBEsol": 0.74}, "core's_part_of_a_in_HSE06_MHz": -0.78, "axial_b_MHz": {"HSE06": -0.38, "DD-PBE0": -0.38, "r²SCAN": -0.39, "PBEsol": -0.48}, "principal_values_in_HSE06_MHz": [1.41, 0.76, -0.06], "quadrupole_coupling_eQVzz/h_MHz": {"HSE06": 3.68, "DD-PBE0": 3.7, "r²SCAN": 3.71, "PBEsol": 3.4}, "η_in_HSE06": 0.01}, {"nucleus": "¹⁴N", "count": 1, "place_Å": "0.00 -0.01 3.24", "from_the_nearest_atom_with_the_most_spin_Å": 3.24, "neighbours": "3 B at 1.44 to 1.45 Å", "spin_on_each_atom": {"HSE06": 0.005, "DD-PBE0": 0.005, "r²SCAN": 0.004, "PBEsol": 0.004}, "isotropic_a_MHz": {"HSE06": 0.74, "DD-PBE0": 0.74, "r²SCAN": 0.89, "PBEsol": 0.71}, "core's_part_of_a_in_HSE06_MHz": -0.03, "axial_b_MHz": {"HSE06": 0.18, "DD-PBE0": 0.18, "r²SCAN": 0.21, "PBEsol": 0.12}, "principal_values_in_HSE06_MHz": [1.1, 0.55, 0.55], "axis_of_b_in_HSE06": "0.00 0.00 1.00", "quadrupole_coupling_eQVzz/h_MHz": {"HSE06": -0.09, "DD-PBE0": -0.11, "r²SCAN": -0.02, "PBEsol": 0.16}}, {"nucleus": "¹¹B", "count": 3, "place_Å": "1.25 -0.74 3.23", "from_the_nearest_atom_with_the_most_spin_Å": 3.54, "neighbours": "3 N at 1.44 to 1.45 Å", "spin_on_each_atom": {"HSE06": 0.001, "DD-PBE0": 0.001, "r²SCAN": 0.001, "PBEsol": 0.002}, "isotropic_a_MHz": {"HSE06": 0.04, "DD-PBE0": 0.04, "r²SCAN": 0.1, "PBEsol": 0.04}, "core's_part_of_a_in_HSE06_MHz": -0.07, "axial_b_MHz": {"HSE06": 0.52, "DD-PBE0": 0.52, "r²SCAN": 0.52, "PBEsol": 0.48}, "principal_values_in_HSE06_MHz": [1.07, -0.52, -0.44], "axis_of_b_in_HSE06": "0.35 -0.20 0.92", "quadrupole_coupling_eQVzz/h_MHz": {"HSE06": 3.71, "DD-PBE0": 3.73, "r²SCAN": 3.74, "PBEsol": 3.44}, "η_in_HSE06": 0.01}, {"nucleus": "¹¹B", "count": 3, "place_Å": "0.00 -4.34 -0.11", "from_the_nearest_atom_with_the_most_spin_Å": 4.34, "neighbours": "3 N at 1.44 Å", "spin_on_each_atom": {"HSE06": 0.007, "DD-PBE0": 0.006, "r²SCAN": 0.007, "PBEsol": 0.01}, "spin_in_its_sphere_in_HSE06": {"p": 0.003}, "isotropic_a_MHz": {"HSE06": -0.03, "DD-PBE0": -0.02, "r²SCAN": 0.33, "PBEsol": 0.17}, "core's_part_of_a_in_HSE06_MHz": -0.62, "axial_b_MHz": {"HSE06": -0.39, "DD-PBE0": -0.38, "r²SCAN": -0.41, "PBEsol": -0.52}, "principal_values_in_HSE06_MHz": [-0.8, 0.56, 0.17], "axis_of_b_in_HSE06": "1.00 0.00 0.00", "quadrupole_coupling_eQVzz/h_MHz": {"HSE06": 3.68, "DD-PBE0": 3.7, "r²SCAN": 3.7, "PBEsol": 3.39}, "η_in_HSE06": 0.01}], "agreement_between_methods": {"about": "Each is against HSE06. The overlap is 1 − Σ|s − s′|/Σ(|s| + |s′|) over all atoms, and is 1 where their spins are the same. The counts and the mean are over the shells above that have a principal value of 5 MHz or more in HSE06, and the mean is of the changes' sizes, in the principal value whose axis lies nearest to that of HSE06's largest. DD-PBE0 has nearly HSE06's share of exact exchange in this host, so their agreement is little test.", "DD-PBE0": {"overlap_of_the_atoms'_spins": 1.0, "shells_with_the_same_sign_of_a": "3 of 3", "same_strongest_shell": true, "mean_change_in_the_largest_principal_value_percent": 1}, "r²SCAN": {"overlap_of_the_atoms'_spins": 0.97, "shells_with_the_same_sign_of_a": "3 of 3", "same_strongest_shell": true, "mean_change_in_the_largest_principal_value_percent": 32}, "PBEsol": {"overlap_of_the_atoms'_spins": 0.9, "shells_with_the_same_sign_of_a": "3 of 3", "same_strongest_shell": true, "mean_change_in_the_largest_principal_value_percent": 18}}, "host_crystal": {"space_group": "P6_3/mmc", "primitive_cell_Å": ["2.5040 0.0000 0.0000", "-1.2520 2.1685 0.0000", "0.0000 0.0000 6.6610"], "supercell_matrix": [[-2, 3, -1], [-2, 3, 1], [5, 3, -1]], "nearest_image_Å": 12.8}, "run_times": ["a rough start in PBEsol or PBEsol+U, an HSE06 relaxation, and the couplings in HSE06 and then in the three other methods, in VASP (168 atoms): 2,482 s on 16 vCPUs (AMD EPYC)."]}